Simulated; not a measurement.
{"formula": "Mg3RhAl3Ge2", "space_group": "P-62m", "property": "relaxed structure and formation energy", "method": {"name": "r²SCAN", "program": "dft", "known_error": "On alloys and other crystals with few anions or none in our tests, it missed measured formation enthalpies by 0.05 eV per atom and volumes by 1.5% on average. Its competing phases and elements may have used any of our builds. Put on one zero, their energies agreed within 0.13 meV per atom in nine of ten, but about one magnetic run in fifty ended in another state."}, "notes": ["A learned potential took the relaxation's first steps, and DFT finished it. No distortion of lower symmetry was looked for, except any that an order of spins or orbitals brings, so the crystal may be unstable against one.", "The hull is built from a list of measured and predicted phases of these elements, in the same method. Most of those were relaxed by a learned potential and then loosely by DFT, which in a few left the potential's cell as it was.", "In our tests the cohesive energies of 22 transition metals missed by 0.4 eV per atom on average, and a compound carries its elements' errors in proportion.", "The states at the Fermi level are averaged over about 0.1 eV.", "The formation energy is relative to hcp Mg, fcc Rh, fcc Al and diamond Ge.", "Our list of phases has no other structure of this formula, so none was compared."], "structure": {"cell": {"a": 6.748, "c": 3.952}, "sites": [["Mg", "3f", 0.401, 0, 0], ["Rh", "1a", 0, 0, 0], ["Al", "3g", 0.7583, 0, 0.5], ["Ge", "2d", "1/3", "2/3", 0.5]], "relaxed_in": "r²SCAN", "before_relaxation": {"source": "a calculated one from the Alexandria database", "space_group": "P-62m", "cell": {"a": 6.806, "c": 3.978}, "sites": [["Mg", "3f", 0.3989, 0, 0], ["Rh", "1a", 0, 0, 0], ["Al", "3g", 0.7591, 0, 0.5], ["Ge", "2d", "1/3", "2/3", 0.5]]}}, "values": {"formation_energy_eV_per_atom": -0.414, "energy_above_hull_meV_per_atom": 75, "cohesive_energy_eV_per_atom": 3.65, "band_gap_eV": 0.0, "states_at_fermi_level_per_eV_per_atom": 0.42, "unenhanced_sommerfeld_coefficient_mJ_per_K2_per_mol_of_atoms": 0.98, "density_g_per_cm3": 4.28, "volume_Å3_per_atom": 17.32, "magnetic_order": "none", "dimensions_of_bonding": 3, "is_polar": false, "nearest_neighbours_Å": {"Rh–Al": 2.56, "Al–Ge": 2.61, "Mg–Rh": 2.71}, "neighbours": {"Mg": "1 Rh at 2.71 Å, 4 Ge at 2.85 Å and 6 Al (4 at 3.08 and 2 at 3.12 Å)", "Rh": "6 Al at 2.56 Å and 3 Mg at 2.71 Å", "Al": "2 Rh at 2.56 Å, 2 Ge at 2.61 Å, 2 Al at 2.83 Å and 6 Mg (4 at 3.08 and 2 at 3.12 Å)", "Ge": "3 Al at 2.61 Å and 6 Mg at 2.85 Å"}, "shortest_distances_of_other_pairs_Å": {"Mg–Mg": 3.57, "Ge–Ge": 3.9, "Rh–Rh": 3.95}, "lowest_mixture_of_other_formulas": [{"formula": "Mg2Ge", "space_group": "Fm-3m", "share_of_atoms": 0.458, "formation_energy_eV_per_atom": -0.351, "structure_is_from": "the Materials Project"}, {"formula": "Rh2Al5", "space_group": "P6_3/mmc", "share_of_atoms": 0.389, "formation_energy_eV_per_atom": -0.797, "structure_is_from": "the Materials Project"}, {"formula": "MgAl2Ge2", "space_group": "P-3m1", "share_of_atoms": 0.139, "formation_energy_eV_per_atom": -0.13, "structure_is_from": "the Materials Project"}, {"formula": "Ge", "share_of_atoms": 0.014}], "energy_above_that_mixture_meV_per_atom": 75}, "notes_on_the_results": {"notes": ["No lower state came from starting with parallel or opposed spins."]}, "run_times": {"relaxation_and_ground_state": ["The learned potential PET-MAD, first guess at the structure, which DFT may not use (9 atoms): 16 s on 4 vCPUs (AMD EPYC).", "r²SCAN single point, 11 runs: from 7 s (9 atoms, 243 k-points, light settings) to 19 s (18 atoms, 135 k-points, spin-polarised, light settings) on 4 vCPUs (AMD EPYC), summing to 2.3 min.", "r²SCAN single point, 2 runs (18 atoms, spin-polarised, light settings): 18 s (180 k-points) and 19 s (162 k-points) on 16 vCPUs (AMD EPYC).", "r²SCAN relaxation (9 atoms, 360 k-points, 5 steps): 21 s on 4 vCPUs (AMD EPYC).", "r²SCAN single point with band energies (9 atoms, 360 k-points, bands at 144 k-points): 8 s on 16 vCPUs (AMD EPYC).", "Together these used 24 vCPU-minutes."]}}